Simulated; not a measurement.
{"formula": "Ba2W3O10", "space_group": "C2/m", "property": "altermagnetism and spin splitting", "method": {"name": "r²SCAN+U (U = 3 eV on W)", "program": "dft", "known_error": "Its classing of a given order agreed with a second analysis for all 137 antiferromagnets in our tests, so it is as sure as the calculated order and structure."}, "notes": ["These values belong to the calculated collinear order, which may well not be the real one, and another order would have others.", "The values leave out spin–orbit coupling.", "The remaining notes are on the crystal's structure and ground state.", "The gap in r²SCAN+U may be too narrow, but a U on Mo or W can also open a gap in a crystal that is really a metal.", "The magnetic orders were compared without spin–orbit coupling, which is strong on W, and can change which is lowest.", "r²SCAN+U can choose the wrong magnetic order, or give one to a crystal that really has none.", "A U can give moments to a compound with one d electron that really has none, as it does the metal SrVO₃, and VO₂, whose ions really pair."], "caution": "The crystal's structure or ground state is in some doubt; see the notes after the results.", "structure": {"cell": {"a": 18.548, "b": 6.134, "c": 7.816, "beta": 113.06}, "sites": [["Ba", "4i", 0.1084, 0, 0.7188], ["Ba", "4i", 0.2092, 0, 0.3151], ["W", "4g", 0, 0.247, 0], ["W", "4i", 0.3153, 0, 0.9794], ["W", "4i", 0.4187, 0, 0.5289], ["O", "4e", 0.25, 0.25, 0], ["O", "4h", 0, 0.2979, 0.5], ["O", "4i", 0.0227, 0, 0.1751], ["O", "4i", 0.2703, 0, 0.7314], ["O", "4i", 0.3684, 0, 0.2528], ["O", "4i", 0.473, 0, 0.7996], ["O", "8j", 0.1039, 0.2701, 0.0191], ["O", "8j", 0.143, 0.2722, 0.4763]], "relaxed_in": "r²SCAN+U (U = 3 eV on W)", "starting_structure": "a calculated one from the Alexandria database"}, "values": {"is_altermagnet": false, "largest_spin_moment_within_a_sphere_μB": 0.4}, "ground_state": {"method": "r²SCAN+U", "program": "dft", "energy_above_hull_meV_per_atom": 41, "magnetic_order": "antiferromagnetic"}, "notes_on_the_results": {"notes": ["In the calculated order, spins are opposed in all of the W1–W1 pairs at 3.03 Å and in all at 3.10 Å. An element's sites are numbered as they come in the structure. The real crystal's pattern can be another.", "It isn't an altermagnet, since an inversion takes one spin's atoms to the other's, which makes the two spins' bands the same at every k-point. None of the orders that were searched is one.", "The remaining notes are on the crystal's structure and ground state.", "A U works against bonds between atoms of Mo or W, and favours moments in their place: in our tests with r²SCAN, it removed the pairs of MoO₂'s measured structure, and took the real La₂Mo₂O₇ from 9 to 67 meV per atom above the hull. Here such atoms have moments and lie near enough to bond, so those moments, the structure and any gap may be false, and the crystal may seem more stable than it is."]}}